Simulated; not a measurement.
{"formula": "Mg3Pt2", "space_group": "C2/m", "property": "orbital make-up of the electronic states", "method": {"name": "r²SCAN, with Löwdin's projections of the states", "program": "our DFT code", "known_error": "In our tests on 61 crystals, our DFT code and VASP agreed within 0.05 eV on a centre and 1 point on a share nine times in ten, but another choice of orbitals often changes a share by 10 to 60% of itself, and typically moves a centre by 0.1 eV, or by 0.3 for an early metal's d and 0.7 for a metal's p."}, "notes": ["Our DFT code projects the states on free atoms' orbitals, made orthogonal by Löwdin's method, and our own script averages over energy, so counts and shares are approximate.", "A shell's centre is the mean energy of the middle 80% of its filled states, over all its element's atoms, and its marks are the means around their 10% and 90% points. Its count includes its share of the bonds, so a formally empty shell has one too.", "Energies are from the Fermi level, and states are counted down to −12 eV. A shell may have gaps between its marks, so its centre is a mean and needn't be a level. Weight in a distant band can pull a mark far out, and the centre too.", "Densities of states are of both spins, and are converged to about 5%, except beside narrow peaks and in dips. Those at the Fermi level are averaged over about 0.1 eV, so beside a steep edge they take in its tail.", "These states are calculated without spin–orbit coupling, which would split Pt 5d."], "caution": "Some of these results are doubtful; see the notes after them.", "structure": {"cell": {"a": 13.798, "b": 4.436, "c": 5.553, "beta": 107.58}, "sites": [["Mg", "2a", 0, 0, 0], ["Mg", "2c", 0, 0, 0.5], ["Mg", "4i", 0.2084, 0, 0.3138], ["Mg", "4i", 0.3915, 0, 0.1172], ["Pt", "4i", 0.198, 0, 0.8028], ["Pt", "4i", 0.4052, 0, 0.6314]], "relaxed_in": "r²SCAN", "starting_structure": "a calculated one from the Alexandria database"}, "values": {"filled_shells": {"Pt 5d": {"electrons_per_atom": 9.5, "centre_eV": -3.28, "lower_mark_eV": -4.6, "upper_mark_eV": -2.0}}, "states_at_the_fermi_level_per_eV_per_atom": 0.29, "mean_states_per_eV_per_atom_in_ranges_from_the_fermi_level": {"−1.5 to 0 eV": 0.3, "−0.3 to 0 eV": 0.3, "0 to 0.3 eV": 0.27, "0 to 1.5 eV": 0.27}, "shares_at_the_fermi_level_percent": {"Pt 5d": 25, "the rest": 75}, "states_at_the_fermi_level_per_eV_per_atom_of_its_element": {"Pt 5d": 0.18}}, "ground_state": {"method": "r²SCAN", "program": "our DFT code", "energy_above_hull_meV_per_atom": 54, "magnetic_order": "none"}, "notes_on_the_results": {"notes": ["Within 1.5 eV of the Fermi level the density of states, per eV and atom and averaged over about 0.1 eV, is highest (0.32) at the lower end of that range. Within 1.5 eV of the Fermi level it is lowest (0.25) at +1.25 eV.", "The rest of the states lies in shells that aren't named, such as most elements' outer s, or in no orbital, as between the atoms. At the Fermi level it is so large that the named shells are a poor description. Most metals' empty p shells aren't projected on, so their neighbours' counts and shares take in part of that weight.", "The remaining notes are on the crystal's structure and ground state.", "The crystal lies 54 meV per atom above another structure of this formula, one from our own calculations in space group C2/c."]}, "run_times": {"this_property": ["Our DFT code, r²SCAN single point with density of states (10 atoms, 567 k-points, 3,328-point k-mesh for the density of states): 47 s on 16 vCPUs (AMD EPYC)."]}}